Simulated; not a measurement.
{"formula": "AcTh2GeN5", "space_group": "I4/mcm", "property": "band gap", "method": {"name": "HSE06, without phonons or spin–orbit coupling, but for the values that name the coupling", "program": "dft", "known_error": "In our tests on 150 semiconductors to which it gave 1 to 4 eV, HSE06 missed the measured gap by 0.3 eV on average, and was up to about 1 eV too narrow in ionic ones."}, "notes": ["The change that spin–orbit coupling makes to the gap is from HSE06 made self-consistent with it.", "In our tests on 16 gaps under 4 eV, HSE06 with the coupling was 0.2 eV narrower than measured on average, and it can be 1 eV narrower in an ionic crystal.", "Coordinates of k are in the reciprocal axes of the conventional cell."], "structure": {"cell": {"a": 6.885, "c": 11.481}, "sites": [["Ac", "4a", 0, 0, 0.25], ["Th", "8h", 0.1827, 0.6827, 0], ["Ge", "4b", 0, 0.5, 0.25], ["N", "4c", 0, 0, 0], ["N", "16l", 0.1436, 0.6436, 0.3581]], "relaxed_in": "r²SCAN", "starting_structure": "a calculated one from the Alexandria database"}, "values": {"band_gap_eV": 2.78, "gap_type": "direct", "valence_top_at": "zone-boundary point k = (0, 0, 1)", "conduction_bottom_at": "zone-boundary point k = (0, 0, 1)", "least_direct_gap_eV": 2.78, "band_gap_with_spin_orbit_eV": 2.7, "gap_type_with_spin_orbit": "indirect", "least_direct_gap_with_spin_orbit_eV": 2.79}, "ground_state": {"method": "r²SCAN", "program": "dft", "energy_above_hull_meV_per_atom": 0, "band_gap_eV": 2.17, "band_gap_with_spin_orbit_eV": 2.11, "magnetic_order": "none"}, "run_times": {"this_property": ["HSE06 single point with band energies (18 atoms, 32 k-points, bands at 4 k-points): 21 s on 32 vCPUs (Intel Xeon).", "HSE06 single point (18 atoms, 16 k-points): 18 s on 16 vCPUs (Intel Xeon).", "HSE06+SOC single point (18 atoms, 16 k-points): 4.7 min on 32 vCPUs (Intel Xeon).", "Together these used 2.7 vCPU-hours."]}}